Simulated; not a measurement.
{"material": "Nb₄N₅ on BP(110)", "family": "metallic compounds on III–V and II–VI semiconductors", "design": {"semiconductor": "BP", "face": "(110)", "contact": "Nb4N5"}, "name": "Nb₄N₅ on BP(110)", "semiconductor": "BP", "semiconductor_face": "(110)", "contact": "Nb4N5", "contact_structure": "relaxed from COD 1539323", "contact_space_group": "I4/m", "spin": "none, so any magnetic order is left out", "terminating_element": null, "segregated_element": null, "method": "Periodic cells of alternating semiconductor and contact, each with two interfaces and its own orientation of the contact, which takes the strain. The learned potential PET-MAD chose each cell's endings and arrangement. Our DFT code then relaxed all but the semiconductor's middle in r²SCAN (PAW, 480 eV). A barrier joins r²SCAN's Fermi level to the bulk's HSE06 band edges through the electrostatic potential in that middle, with spin–orbit coupling in the valence edge. It and the interface energy are means of the cell's two interfaces. The interface energy is against the bulk semiconductor and the strained contact, whose strain energy is the learned potential's, at the chemical potentials given, which are in the middle of any range that is left free, and against the pure element for any added atoms. That with no reservoir has each cell at the potentials that favour it least, of those that the two crystals allow. A relaxation has settled once its forces are under 0.12 eV/Å and the next step promises under 0.03 eV, or once they are under 0.35 eV/Å and two steps have gained under 0.03 eV.", "check_against_measurements": {"summary": "This method failed its comparison with measurements on such contacts. Against 47 published barriers of cleanly laid contacts on III–V crystals, nearly all pure metals and two on an antimony-covered face, it was 0.30 eV off (root mean square), and 0.19 eV too low on average. The difference between two contacts on one crystal was 0.22 eV off, which is worse than the 0.17 eV of predicting none, though the difference between two semiconductors under one metal did beat that. These compounds, the ordered alloys and interface energies are unchecked. So these values are this method's, and aren't known to be a real contact's.", "properties": {}}, "notes": ["every interface is clean and at 0 K; the search lets the outer 3 to 4 Å of each crystal mix, which for a reactive metal can take up most or all of the contact, as that may be only 11 Å thick", "the search is short and can miss the lowest arrangement, and the barriers have no image lowering or band bending", "the k-mesh is shifted to leave out the zone's centre, so states at a band's very edge aren't sampled; a negative barrier means that the Fermi level lies in the band, and its size is rough", "VASP supplied the band edges' small steps from the k-mesh to the true extrema, and the spin–orbit shift"], "electron_barrier_eV": 1.22, "hole_barrier_eV": 0.73, "hse06_band_gap_eV": 1.95, "interface_energy_J_per_m2": 2.21, "interface_energy_with_no_reservoir_J_per_m2": 2.34, "values_are": "means over the cells", "cells_without_a_result": 0, "barrier_standard_error_eV": 0.1, "barrier_standard_error_is": "from the 0.14 eV by which such a contact's cells usually scatter", "chemical_potentials_against_the_elements_eV": {"B": -0.48, "P": -0.48, "Nb": -1.39, "N": -1.11}, "cells": [{"contact_face": "(101)", "contact_strains_percent": [4.4, -0.2], "area_angstrom2": 58.1, "formula": "B48N41Nb33P48", "electron_barrier_eV": 1.26, "hole_barrier_eV": 0.69, "interface_energy_J_per_m2": 2.07, "rough_electron_barriers_at_the_semiconductors_upper_and_lower_faces_from_the_field_in_its_middle_eV": [1.15, 1.36], "k_mesh": [6, 4, 1], "largest_force_eV_per_angstrom": 0.137, "relaxation_settled": true, "thickest_mixed_layer_angstrom": 0.0, "contact_atoms": 74, "contact_atoms_over_3.6_angstrom_from_the_semiconductors": 48, "structure_from_the_learned_potential": {"lattice_angstrom": [[3.205, 4.532, 0.0], [-9.614, 4.532, 0.0], [-0.628, 2.456, 34.235]], "species": ["N", "N", "Nb", "Nb", "N", "N", "Nb", "Nb", "N", "N", "Nb", "Nb", "Nb", "Nb", "N", "N", "N", "N", "B", "B", "P", "P", "B", "P", "B", "P", "P", "P", "B", "B", "P", "B", "P", "B", "B", "P", "B", "P", "B", "P", "B", "P", "B", "P", "B", "P", "B", "P", "B", "P", "B", "P", "B", "P", "B", "P", "B", "P", "B", "P", "B", "P", "B", "P", "B", "P", "B", "P", "B", "P", "B", "P", "B", "P", "B", "P", "B", "P", "B", "P", "B", "P", "B", "P", "B", "P", "B", "P", "B", "P", "B", "P", "B", "P", "B", "P", "B", "P", "B", "P", "B", "P", "P", "B", "P", "B", "P", "B", "P", "B", "B", "P", "B", "P", "N", "N", "Nb", "N", "Nb", "Nb", "N", "N", "Nb", "Nb", "N", "N", "Nb", "Nb", "N", "N", "Nb", "Nb", "N", "N", "N", "N", "Nb", "Nb", "N", "N", "Nb", "Nb", "N", "N", "Nb", "Nb", "N", "N", "Nb", "Nb", "N", "N", "N", "N", "Nb", "Nb", "N", "N", "Nb", "Nb", "N", "N", "Nb", "Nb", "N", "N", "Nb", "Nb", "N", "N"], "cartesian_positions_angstrom": [[-0.867, 1.072, -12.9], [-5.66, 3.342, -12.882], [2.185, 3.437, -12.499], [-2.611, 5.68, -12.482], [-7.393, 5.807, -12.271], [-2.627, 3.484, -12.248], [-7.56, 3.714, -11.882], [-2.745, 1.288, -11.785], [0.364, 3.674, -11.629], [-4.404, 5.973, -11.54], [-4.506, 3.913, -11.24], [0.268, 1.543, -11.21], [-1.394, 3.898, -10.655], [-6.196, 6.13, -10.645], [-6.196, 8.436, -10.584], [-1.404, 6.088, -10.488], [-1.545, 1.718, -10.173], [-6.385, 4.156, -10.131], [-1.554, 6.683, -9.032], [1.602, 2.265, -8.92], [-6.402, 7.943, -8.872], [-3.26, 3.494, -8.812], [-1.622, 2.292, -8.799], [-6.43, 3.226, -8.75], [-4.87, 6.816, -8.67], [0.053, 3.404, -8.668], [-7.972, 5.669, -7.293], [-1.584, 5.638, -7.267], [-0.005, 0.076, -7.263], [-6.399, 4.473, -7.202], [-1.618, 1.163, -7.202], [-3.218, 4.552, -7.192], [-4.834, 5.643, -7.184], [0.023, 4.545, -7.138], [-4.82, 6.792, -5.591], [-6.416, 3.378, -5.6], [-4.803, 2.262, -5.641], [-3.206, 3.404, -5.606], [-8.001, 6.79, -5.634], [-6.408, 7.946, -5.649], [-1.595, 2.284, -5.603], [0.013, 3.398, -5.579], [-6.409, 4.532, -4.006], [-4.807, 5.665, -4.006], [-3.205, 4.532, -4.006], [-1.602, 5.665, -4.006], [-9.614, 4.532, -4.006], [-8.012, 5.665, -4.006], [0.0, 4.532, -4.006], [-1.602, 1.133, -4.006], [-4.807, 6.798, -2.403], [-6.409, 3.399, -2.403], [-4.807, 2.266, -2.403], [-3.205, 3.399, -2.403], [-8.012, 6.798, -2.403], [-6.409, 7.931, -2.403], [-1.602, 2.266, -2.403], [0.0, 3.399, -2.403], [-6.409, 4.532, -0.801], [-4.807, 5.665, -0.801], [-3.205, 4.532, -0.801], [-1.602, 5.665, -0.801], [-6.409, 9.064, -0.801], [-8.012, 5.665, -0.801], [0.0, 4.532, -0.801], [-1.602, 1.133, -0.801], [-4.807, 6.798, 0.801], [-6.409, 3.399, 0.801], [-4.807, 2.266, 0.801], [-3.205, 3.399, 0.801], [-8.012, 6.798, 0.801], [-6.409, 7.931, 0.801], [-1.602, 2.266, 0.801], [0.0, 3.399, 0.801], [-6.409, 4.532, 2.403], [-4.807, 5.665, 2.403], [-3.205, 4.532, 2.403], [-1.602, 5.665, 2.403], [-9.614, 4.532, 2.403], [-8.012, 5.665, 2.403], [0.0, 4.532, 2.403], [-1.602, 1.133, 2.403], [-4.807, 6.798, 4.006], [-6.409, 3.399, 4.006], [-4.807, 2.266, 4.006], [-3.205, 3.399, 4.006], [-8.012, 6.798, 4.006], [-6.409, 7.931, 4.006], [-1.602, 2.266, 4.006], [0.0, 3.399, 4.006], [-6.415, 4.531, 5.618], [-4.817, 5.677, 5.641], [-3.213, 4.54, 5.586], [-1.607, 5.65, 5.558], [-9.614, 4.526, 5.632], [-8.008, 5.668, 5.646], [0.002, 4.521, 5.632], [-1.604, 1.125, 5.597], [-4.818, 2.26, 7.102], [-3.236, 3.39, 7.152], [-1.628, 2.277, 7.169], [0.002, 3.353, 7.253], [-6.4, 3.404, 7.242], [-4.792, 6.832, 7.273], [-6.398, 7.921, 7.301], [-8.004, 6.775, 7.304], [-1.659, 5.61, 8.585], [0.042, 0.203, 8.676], [-1.61, 1.126, 8.745], [-3.23, 4.502, 8.764], [-6.333, 4.484, 8.828], [-4.828, 5.621, 8.835], [-0.075, 4.384, 8.918], [-7.922, 5.644, 9.015], [-3.265, 3.662, 10.014], [-0.206, 3.867, 10.374], [-3.422, 1.649, 10.455], [-4.966, 6.137, 10.482], [-0.357, 1.627, 11.008], [-5.2, 3.956, 11.117], [2.812, 4.07, 11.258], [-2.042, 6.334, 11.415], [-6.707, 6.604, 11.623], [-2.032, 4.033, 11.7], [-6.98, 4.256, 11.967], [-2.03, 1.954, 12.154], [0.922, 4.299, 12.297], [-3.895, 6.602, 12.316], [0.938, 2.098, 12.596], [-3.947, 4.398, 12.722], [-8.728, 4.422, 12.971], [-3.953, 2.227, 13.143], [-5.772, 6.77, 13.416], [-0.923, 4.552, 13.478], [-2.688, 6.804, 14.174], [2.097, 4.498, 14.142], [-7.7, 6.875, 14.56], [-2.873, 4.632, 14.584], [-7.799, 4.688, 14.906], [-2.967, 2.432, 14.98], [-4.606, 6.95, 15.178], [0.224, 4.617, 15.235], [-4.712, 4.886, 15.595], [0.091, 2.582, 15.581], [-4.865, 2.844, 15.986], [-0.062, 0.532, 15.944], [-1.66, 5.046, 16.294], [-6.481, 7.311, 16.262], [-1.735, 2.836, 16.622], [-6.546, 5.107, 16.604], [-3.555, 7.466, 17.022], [1.258, 5.185, 17.033], [-3.671, 2.923, 17.741], [-8.474, 5.203, 17.711], [-5.467, 7.547, 18.135], [-0.678, 5.268, 18.148], [-5.578, 5.347, 18.482], [-0.77, 3.074, 18.498], [-5.569, 3.017, 18.813], [-0.743, 0.761, 18.801], [-2.514, 5.498, 19.159], [-7.309, 7.766, 19.142], [-2.656, 3.458, 19.53], [-7.458, 5.724, 19.513], [0.585, 5.664, 19.827], [-4.231, 7.962, 19.842], [0.476, 3.453, 20.206], [-4.345, 5.761, 20.199], [-4.544, 3.6, 20.598], [0.27, 1.273, 20.589]]}, "structure_relaxed_in_r2scan": {"lattice_angstrom": [[3.205, 4.532, 0.0], [-9.614, 4.532, 0.0], [-0.705, 2.483, 34.257]], "species": ["N", "N", "Nb", "Nb", "N", "N", "Nb", "Nb", "N", "N", "Nb", "Nb", "Nb", "Nb", "N", "N", "N", "N", "B", "B", "P", "P", "B", "P", "B", "P", "P", "P", "B", "B", "P", "B", "P", "B", "B", "P", "B", "P", "B", "P", "B", "P", "B", "P", "B", "P", "B", "P", "B", "P", "B", "P", "B", "P", "B", "P", "B", "P", "B", "P", "B", "P", "B", "P", "B", "P", "B", "P", "B", "P", "B", "P", "B", "P", "B", "P", "B", "P", "B", "P", "B", "P", "B", "P", "B", "P", "B", "P", "B", "P", "B", "P", "B", "P", "B", "P", "B", "P", "B", "P", "B", "P", "P", "B", "P", "B", "P", "B", "P", "B", "B", "P", "B", "P", "N", "N", "Nb", "N", "Nb", "Nb", "N", "N", "Nb", "Nb", "N", "N", "Nb", "Nb", "N", "N", "Nb", "Nb", "N", "N", "N", "N", "Nb", "Nb", "N", "N", "Nb", "Nb", "N", "N", "Nb", "Nb", "N", "N", "Nb", "Nb", "N", "N", "N", "N", "Nb", "Nb", "N", "N", "Nb", "Nb", "N", "N", "Nb", "Nb", "N", "N", "Nb", "Nb", "N", "N"], "cartesian_positions_angstrom": [[-0.856, 1.05, -12.911], [-5.653, 3.36, -12.905], [2.173, 3.394, -12.528], [-2.616, 5.676, -12.494], [-7.375, 5.735, -12.242], [-2.547, 3.47, -12.277], [-7.496, 3.589, -11.876], [-2.65, 1.247, -11.759], [0.389, 3.682, -11.596], [-4.391, 5.974, -11.551], [-4.457, 3.936, -11.213], [0.301, 1.624, -11.183], [-1.432, 3.933, -10.632], [-6.216, 6.152, -10.593], [-6.148, 8.449, -10.58], [-1.371, 6.113, -10.485], [-1.534, 1.725, -10.135], [-6.358, 4.112, -10.171], [-1.554, 6.685, -9.03], [1.601, 2.265, -8.912], [-6.391, 7.977, -8.869], [-3.273, 3.502, -8.793], [-1.612, 2.306, -8.762], [-6.427, 3.233, -8.752], [-4.872, 6.817, -8.672], [0.056, 3.418, -8.666], [-7.975, 5.668, -7.29], [-1.58, 5.637, -7.263], [-0.008, 0.078, -7.254], [-6.402, 4.477, -7.21], [-1.627, 1.167, -7.182], [-3.222, 4.566, -7.181], [-4.837, 5.652, -7.176], [0.021, 4.543, -7.121], [-4.825, 6.792, -5.592], [-6.418, 3.38, -5.602], [-4.804, 2.262, -5.638], [-3.207, 3.408, -5.607], [-8.007, 6.784, -5.635], [-6.412, 7.939, -5.641], [-1.6, 2.284, -5.59], [0.009, 3.396, -5.577], [-6.409, 4.532, -4.006], [-4.807, 5.665, -4.006], [-3.205, 4.532, -4.006], [-1.602, 5.665, -4.006], [-9.614, 4.532, -4.006], [-8.012, 5.665, -4.006], [0.0, 4.532, -4.006], [-1.602, 1.133, -4.006], [-4.807, 6.798, -2.403], [-6.409, 3.399, -2.403], [-4.807, 2.266, -2.403], [-3.205, 3.399, -2.403], [-8.012, 6.798, -2.403], [-6.409, 7.931, -2.403], [-1.602, 2.266, -2.403], [0.0, 3.399, -2.403], [-6.409, 4.532, -0.801], [-4.807, 5.665, -0.801], [-3.205, 4.532, -0.801], [-1.602, 5.665, -0.801], [-6.409, 9.064, -0.801], [-8.012, 5.665, -0.801], [0.0, 4.532, -0.801], [-1.602, 1.133, -0.801], [-4.807, 6.798, 0.801], [-6.409, 3.399, 0.801], [-4.807, 2.266, 0.801], [-3.205, 3.399, 0.801], [-8.012, 6.798, 0.801], [-6.409, 7.931, 0.801], [-1.602, 2.266, 0.801], [0.0, 3.399, 0.801], [-6.409, 4.532, 2.403], [-4.807, 5.665, 2.403], [-3.205, 4.532, 2.403], [-1.602, 5.665, 2.403], [-9.614, 4.532, 2.403], [-8.012, 5.665, 2.403], [0.0, 4.532, 2.403], [-1.602, 1.133, 2.403], [-4.807, 6.798, 4.006], [-6.409, 3.399, 4.006], [-4.807, 2.266, 4.006], [-3.205, 3.399, 4.006], [-8.012, 6.798, 4.006], [-6.409, 7.931, 4.006], [-1.602, 2.266, 4.006], [0.0, 3.399, 4.006], [-6.408, 4.531, 5.623], [-4.809, 5.678, 5.63], [-3.213, 4.538, 5.584], [-1.607, 5.652, 5.558], [-9.616, 4.541, 5.618], [-8.002, 5.663, 5.642], [0.002, 4.521, 5.629], [-1.605, 1.128, 5.596], [-4.817, 2.263, 7.091], [-3.234, 3.396, 7.15], [-1.62, 2.282, 7.16], [0.009, 3.36, 7.251], [-6.391, 3.41, 7.232], [-4.786, 6.844, 7.252], [-6.397, 7.914, 7.25], [-8.01, 6.774, 7.286], [-1.649, 5.6, 8.572], [0.067, 0.206, 8.613], [-1.604, 1.126, 8.738], [-3.258, 4.514, 8.77], [-6.316, 4.472, 8.844], [-4.842, 5.662, 8.809], [-0.094, 4.385, 8.909], [-7.9, 5.636, 9.002], [-3.316, 3.718, 10.03], [-0.276, 3.908, 10.372], [-3.425, 1.682, 10.436], [-5.001, 6.187, 10.458], [-0.422, 1.692, 11.004], [-5.284, 3.972, 11.109], [2.736, 4.118, 11.248], [-2.038, 6.408, 11.424], [-6.757, 6.663, 11.614], [-2.087, 4.003, 11.673], [-7.037, 4.332, 11.95], [-2.047, 2.019, 12.243], [0.857, 4.441, 12.338], [-3.947, 6.697, 12.272], [0.921, 2.166, 12.613], [-3.955, 4.439, 12.699], [-8.742, 4.435, 12.949], [-3.948, 2.263, 13.136], [-5.816, 6.802, 13.435], [-0.997, 4.61, 13.461], [-2.743, 6.837, 14.187], [2.064, 4.528, 14.134], [-7.731, 6.897, 14.55], [-2.889, 4.686, 14.614], [-7.871, 4.704, 14.889], [-3.05, 2.445, 14.984], [-4.676, 6.98, 15.149], [0.156, 4.629, 15.24], [-4.762, 4.926, 15.606], [0.019, 2.597, 15.582], [-4.915, 2.912, 16.032], [-0.143, 0.552, 15.935], [-1.726, 5.103, 16.328], [-6.552, 7.373, 16.267], [-1.81, 2.902, 16.607], [-6.581, 5.188, 16.632], [-3.642, 7.53, 17.02], [1.206, 5.237, 17.049], [-3.696, 2.966, 17.756], [-8.532, 5.229, 17.706], [-5.575, 7.554, 18.118], [-0.776, 5.281, 18.143], [-5.647, 5.361, 18.522], [-0.839, 3.094, 18.523], [-5.625, 3.05, 18.824], [-0.804, 0.766, 18.856], [-2.588, 5.547, 19.187], [-7.392, 7.797, 19.178], [-2.712, 3.516, 19.516], [-7.529, 5.75, 19.504], [0.496, 5.681, 19.85], [-4.316, 7.977, 19.85], [0.39, 3.525, 20.298], [-4.411, 5.813, 20.314], [-4.601, 3.648, 20.656], [0.185, 1.311, 20.633]]}}, {"contact_face": "(101)", "contact_strains_percent": [4.4, -0.2], "area_angstrom2": 58.1, "formula": "B48N41Nb32P49", "electron_barrier_eV": 1.18, "hole_barrier_eV": 0.77, "interface_energy_J_per_m2": 2.35, "k_mesh": [6, 4, 1], "largest_force_eV_per_angstrom": 0.103, "relaxation_settled": true, "thickest_mixed_layer_angstrom": 0.0, "contact_atoms": 73, "contact_atoms_over_3.6_angstrom_from_the_semiconductors": 50, "structure_from_the_learned_potential": {"lattice_angstrom": [[-3.205, 4.532, 0.0], [-9.614, -4.532, 0.0], [2.891, 1.296, 34.656]], "species": ["N", "N", "Nb", "Nb", "N", "N", "Nb", "Nb", "N", "N", "Nb", "Nb", "N", "N", "Nb", "Nb", "N", "N", "N", "B", "P", "P", "P", "B", "P", "B", "B", "P", "B", "P", "B", "B", "P", "B", "P", "B", "P", "B", "P", "B", "P", "B", "P", "B", "P", "B", "P", "B", "P", "B", "P", "B", "P", "B", "P", "B", "P", "B", "P", "B", "P", "B", "P", "B", "P", "B", "P", "B", "P", "B", "P", "B", "P", "B", "P", "B", "P", "B", "P", "B", "P", "B", "P", "B", "P", "B", "P", "B", "P", "B", "P", "B", "P", "B", "P", "B", "P", "B", "P", "P", "B", "B", "P", "B", "B", "P", "P", "B", "P", "B", "P", "B", "P", "P", "B", "P", "N", "N", "Nb", "Nb", "N", "N", "Nb", "Nb", "N", "N", "Nb", "Nb", "N", "N", "Nb", "Nb", "N", "N", "N", "N", "Nb", "Nb", "N", "N", "Nb", "Nb", "N", "N", "Nb", "Nb", "N", "N", "Nb", "Nb", "N", "N", "N", "N", "Nb", "Nb", "N", "N", "Nb", "Nb", "N", "N", "Nb", "Nb", "N", "N", "Nb", "Nb", "N", "N"], "cartesian_positions_angstrom": [[-4.918, 2.624, -13.343], [-9.705, 0.409, -13.355], [-0.494, -0.117, -12.916], [-5.273, -2.427, -12.906], [-9.206, -2.728, -12.636], [-4.398, -0.48, -12.541], [-8.215, -0.86, -12.349], [-3.413, 1.401, -12.246], [-2.302, 3.263, -11.922], [-7.106, 0.996, -11.882], [-5.885, 2.987, -11.59], [-10.882, 0.697, -11.428], [-6.641, -1.973, -11.441], [-1.82, 0.279, -11.277], [-5.742, -0.105, -11.071], [-10.536, -2.411, -11.059], [-9.473, -0.568, -10.436], [-4.702, 1.616, -10.402], [-8.504, -3.221, -9.878], [-4.748, 2.248, -9.011], [-3.246, -1.156, -8.921], [-6.439, -1.191, -8.8], [-9.589, -1.094, -8.792], [-8.116, -2.332, -8.747], [-3.156, 3.374, -8.737], [-11.182, -2.159, -8.711], [-4.806, -2.102, -8.49], [-4.799, 1.137, -7.299], [-3.197, 0.019, -7.282], [-1.579, 1.126, -7.253], [-9.626, 0.06, -7.217], [-6.393, -0.011, -7.208], [-7.998, 1.091, -7.189], [-9.61, -4.54, -7.177], [-8.03, -3.397, -7.143], [-11.224, -2.28, -5.616], [-3.194, -1.116, -5.643], [-8.007, -2.252, -5.582], [-3.21, 3.386, -5.598], [-7.999, 2.279, -5.595], [-9.621, -1.135, -5.627], [-4.807, 2.257, -5.647], [-6.398, -1.126, -5.597], [-9.614, 0.0, -4.006], [-1.602, 1.133, -4.006], [-6.409, 0.0, -4.006], [-8.012, -3.399, -4.006], [-3.205, 0.0, -4.006], [-8.012, 1.133, -4.006], [-12.818, 0.0, -4.006], [-4.807, 1.133, -4.006], [-8.012, 2.266, -2.403], [-9.614, -1.133, -2.403], [-4.807, 2.266, -2.403], [-6.409, -1.133, -2.403], [-11.216, -2.266, -2.403], [-3.205, -1.133, -2.403], [-8.012, -2.266, -2.403], [-3.205, 3.399, -2.403], [-3.205, 0.0, -0.801], [-8.012, 1.133, -0.801], [-3.205, 4.532, -0.801], [-4.807, 1.133, -0.801], [-9.614, 0.0, -0.801], [-1.602, 1.133, -0.801], [-6.409, 0.0, -0.801], [-8.012, -3.399, -0.801], [-1.602, 2.266, 0.801], [-3.205, -1.133, 0.801], [-8.012, -2.266, 0.801], [-3.205, 3.399, 0.801], [-4.807, -2.266, 0.801], [-9.614, -1.133, 0.801], [-4.807, 2.266, 0.801], [-6.409, -1.133, 0.801], [-9.614, 0.0, 2.403], [-1.602, 1.133, 2.403], [-6.409, 0.0, 2.403], [-8.012, -3.399, 2.403], [-3.205, 0.0, 2.403], [-8.012, 1.133, 2.403], [-12.818, 0.0, 2.403], [-4.807, 1.133, 2.403], [-8.012, 2.266, 4.006], [-9.614, -1.133, 4.006], [-4.807, 2.266, 4.006], [-6.409, -1.133, 4.006], [-1.602, 2.266, 4.006], [-3.205, -1.133, 4.006], [-8.012, -2.266, 4.006], [-3.205, 3.399, 4.006], [-3.221, -0.016, 5.631], [-8.0, 1.155, 5.637], [-3.216, 4.515, 5.652], [-4.81, 1.143, 5.653], [-9.598, 0.028, 5.552], [-1.619, 1.108, 5.571], [-6.403, 0.003, 5.616], [-8.014, -3.411, 5.593], [-9.602, -1.134, 7.075], [-11.203, -2.262, 7.091], [-8.024, -2.271, 7.176], [-6.428, -1.154, 7.241], [-4.829, 2.281, 7.286], [-4.821, -2.266, 7.306], [-3.207, -1.094, 7.316], [-3.21, 3.367, 7.322], [-6.418, 0.166, 8.611], [-1.524, 1.208, 8.682], [-9.678, -0.101, 8.694], [-7.98, -3.415, 8.749], [-3.207, 0.112, 8.874], [-8.072, 1.06, 8.93], [-4.871, 1.152, 9.024], [-9.598, -4.518, 9.0], [-10.122, -1.65, 9.809], [-7.95, 1.936, 10.407], [-3.195, 4.248, 10.544], [-3.607, -0.782, 11.07], [-8.454, -2.962, 11.229], [-7.494, -1.129, 11.392], [-2.722, 1.109, 11.471], [-6.63, 0.764, 11.688], [-11.558, -1.54, 11.759], [-5.492, 2.68, 12.006], [-10.242, 0.373, 12.031], [-5.958, -2.297, 12.345], [-1.137, -0.032, 12.384], [-4.976, -0.383, 12.591], [-9.824, -2.643, 12.752], [-8.855, -0.706, 12.987], [-4.109, 1.541, 13.006], [-7.599, 1.04, 13.432], [-2.881, 3.319, 13.55], [-7.1, -1.887, 14.164], [-2.316, 0.4, 14.2], [-5.928, -0.112, 14.58], [-10.768, -2.353, 14.654], [-9.741, -0.467, 14.946], [-4.946, 1.793, 14.953], [-8.743, 1.473, 15.182], [-3.967, 3.777, 15.249], [-9.322, -3.507, 15.627], [-4.505, -1.258, 15.582], [-8.245, -1.738, 15.974], [-3.458, 0.517, 15.976], [-7.224, 0.208, 16.262], [-2.436, 2.484, 16.315], [-11.081, -0.118, 16.617], [-6.274, 2.134, 16.616], [-6.668, -2.88, 17.022], [-1.885, -0.61, 17.058], [-9.39, -1.235, 17.735], [-4.587, 1.043, 17.724], [-8.202, 0.548, 18.145], [-3.389, 2.817, 18.168], [-12.03, 0.197, 18.5], [-7.251, 2.481, 18.467], [-7.812, -2.382, 18.785], [-3.026, -0.091, 18.8], [-1.958, 1.668, 19.19], [-6.767, -0.604, 19.152], [-10.529, -1.08, 19.565], [-5.75, 1.191, 19.523], [-9.513, 0.878, 19.816], [-4.74, 3.159, 19.816], [-0.502, 0.517, 20.198], [-5.308, -1.751, 20.141], [-8.948, -2.233, 20.601], [-4.169, 0.065, 20.576]]}, "structure_relaxed_in_r2scan": {"lattice_angstrom": [[-3.205, 4.532, 0.0], [-9.614, -4.532, 0.0], [3.096, 1.323, 34.702]], "species": ["N", "N", "Nb", "Nb", "N", "N", "Nb", "Nb", "N", "N", "Nb", "Nb", "N", "N", "Nb", "Nb", "N", "N", "N", "B", "P", "P", "P", "B", "P", "B", "B", "P", "B", "P", "B", "B", "P", "B", "P", "B", "P", "B", "P", "B", "P", "B", "P", "B", "P", "B", "P", "B", "P", "B", "P", "B", "P", "B", "P", "B", "P", "B", "P", "B", "P", "B", "P", "B", "P", "B", "P", "B", "P", "B", "P", "B", "P", "B", "P", "B", "P", "B", "P", "B", "P", "B", "P", "B", "P", "B", "P", "B", "P", "B", "P", "B", "P", "B", "P", "B", "P", "B", "P", "P", "B", "B", "P", "B", "B", "P", "P", "B", "P", "B", "P", "B", "P", "P", "B", "P", "N", "N", "Nb", "Nb", "N", "N", "Nb", "Nb", "N", "N", "Nb", "Nb", "N", "N", "Nb", "Nb", "N", "N", "N", "N", "Nb", "Nb", "N", "N", "Nb", "Nb", "N", "N", "Nb", "Nb", "N", "N", "Nb", "Nb", "N", "N", "N", "N", "Nb", "Nb", "N", "N", "Nb", "Nb", "N", "N", "Nb", "Nb", "N", "N", "Nb", "Nb", "N", "N"], "cartesian_positions_angstrom": [[-5.05, 2.61, -13.398], [-9.844, 0.415, -13.371], [-0.63, -0.141, -12.917], [-5.37, -2.475, -12.867], [-9.271, -2.776, -12.629], [-4.478, -0.501, -12.53], [-8.298, -0.852, -12.338], [-3.607, 1.474, -12.228], [-2.451, 3.311, -11.892], [-7.225, 1.028, -11.866], [-5.958, 3.013, -11.533], [-10.986, 0.681, -11.391], [-6.719, -2.026, -11.442], [-1.944, 0.272, -11.262], [-5.862, -0.108, -11.099], [-10.695, -2.422, -11.096], [-9.544, -0.6, -10.445], [-4.803, 1.631, -10.367], [-8.484, -3.232, -9.826], [-4.781, 2.249, -8.977], [-3.252, -1.173, -8.894], [-6.458, -1.173, -8.803], [-9.629, -1.092, -8.788], [-8.155, -2.326, -8.722], [-3.171, 3.332, -8.692], [-11.176, -2.201, -8.759], [-4.828, -2.092, -8.452], [-4.805, 1.133, -7.276], [-3.211, 0.017, -7.262], [-1.593, 1.12, -7.256], [-9.636, 0.053, -7.212], [-6.404, -0.014, -7.194], [-8.014, 1.084, -7.166], [-9.624, -4.54, -7.178], [-8.043, -3.396, -7.123], [-11.229, -2.286, -5.626], [-3.197, -1.124, -5.639], [-8.019, -2.254, -5.575], [-3.214, 3.384, -5.597], [-8.004, 2.286, -5.588], [-9.63, -1.138, -5.622], [-4.808, 2.254, -5.642], [-6.409, -1.13, -5.595], [-9.614, 0.0, -4.006], [-1.602, 1.133, -4.006], [-6.409, 0.0, -4.006], [-8.012, -3.399, -4.006], [-3.205, 0.0, -4.006], [-8.012, 1.133, -4.006], [-12.818, 0.0, -4.006], [-4.807, 1.133, -4.006], [-8.012, 2.266, -2.403], [-9.614, -1.133, -2.403], [-4.807, 2.266, -2.403], [-6.409, -1.133, -2.403], [-11.216, -2.266, -2.403], [-3.205, -1.133, -2.403], [-8.012, -2.266, -2.403], [-3.205, 3.399, -2.403], [-3.205, 0.0, -0.801], [-8.012, 1.133, -0.801], [-3.205, 4.532, -0.801], [-4.807, 1.133, -0.801], [-9.614, 0.0, -0.801], [-1.602, 1.133, -0.801], [-6.409, 0.0, -0.801], [-8.012, -3.399, -0.801], [-1.602, 2.266, 0.801], [-3.205, -1.133, 0.801], [-8.012, -2.266, 0.801], [-3.205, 3.399, 0.801], [-4.807, -2.266, 0.801], [-9.614, -1.133, 0.801], [-4.807, 2.266, 0.801], [-6.409, -1.133, 0.801], [-9.614, 0.0, 2.403], [-1.602, 1.133, 2.403], [-6.409, 0.0, 2.403], [-8.012, -3.399, 2.403], [-3.205, 0.0, 2.403], [-8.012, 1.133, 2.403], [-12.818, 0.0, 2.403], [-4.807, 1.133, 2.403], [-8.012, 2.266, 4.006], [-9.614, -1.133, 4.006], [-4.807, 2.266, 4.006], [-6.409, -1.133, 4.006], [-1.602, 2.266, 4.006], [-3.205, -1.133, 4.006], [-8.012, -2.266, 4.006], [-3.205, 3.399, 4.006], [-3.207, -0.015, 5.633], [-8.002, 1.156, 5.628], [-3.212, 4.514, 5.65], [-4.803, 1.137, 5.654], [-9.598, 0.027, 5.551], [-1.61, 1.118, 5.572], [-6.401, 0.013, 5.605], [-8.012, -3.407, 5.597], [-9.591, -1.12, 7.076], [-11.197, -2.245, 7.087], [-8.015, -2.271, 7.173], [-6.42, -1.164, 7.21], [-4.825, 2.287, 7.27], [-4.804, -2.253, 7.278], [-3.188, -1.091, 7.314], [-3.204, 3.381, 7.33], [-6.411, 0.176, 8.558], [-1.501, 1.23, 8.676], [-9.667, -0.078, 8.689], [-7.974, -3.407, 8.761], [-3.182, 0.121, 8.863], [-8.061, 1.098, 8.912], [-4.846, 1.106, 9.02], [-9.599, -4.499, 9.014], [-10.1, -1.63, 9.793], [-7.937, 1.959, 10.385], [-3.191, 4.266, 10.55], [-3.564, -0.639, 11.088], [-8.434, -2.87, 11.24], [-7.483, -1.038, 11.342], [-2.709, 1.21, 11.435], [-6.672, 0.809, 11.67], [-11.557, -1.465, 11.735], [-5.482, 2.686, 12.013], [-10.245, 0.395, 12.034], [-5.941, -2.32, 12.31], [-1.167, -0.043, 12.399], [-5.005, -0.305, 12.59], [-9.819, -2.593, 12.776], [-8.833, -0.627, 13.013], [-4.081, 1.641, 13.0], [-7.562, 1.091, 13.457], [-2.818, 3.376, 13.553], [-7.072, -1.808, 14.143], [-2.31, 0.479, 14.216], [-5.873, -0.088, 14.575], [-10.706, -2.335, 14.668], [-9.719, -0.412, 14.961], [-4.905, 1.862, 14.963], [-8.722, 1.532, 15.121], [-3.921, 3.82, 15.2], [-9.275, -3.441, 15.64], [-4.46, -1.216, 15.583], [-8.176, -1.648, 16.082], [-3.42, 0.576, 16.027], [-7.201, 0.259, 16.254], [-2.429, 2.54, 16.321], [-11.078, -0.045, 16.616], [-6.259, 2.185, 16.631], [-6.586, -2.873, 17.015], [-1.842, -0.6, 17.079], [-9.4, -1.212, 17.768], [-4.577, 1.049, 17.723], [-8.157, 0.548, 18.178], [-3.351, 2.828, 18.223], [-11.925, 0.228, 18.519], [-7.16, 2.511, 18.504], [-7.754, -2.303, 18.764], [-2.984, 0.012, 18.856], [-1.866, 1.675, 19.245], [-6.691, -0.594, 19.193], [-10.458, -1.103, 19.551], [-5.672, 1.181, 19.514], [-9.463, 0.928, 19.844], [-4.699, 3.203, 19.856], [-0.321, 0.504, 20.284], [-5.194, -1.754, 20.18], [-8.878, -2.215, 20.639], [-4.083, 0.104, 20.633]]}}], "notes_on_the_results": {"notes": ["the search could add or remove atoms at the chemical potentials given, as if from a reservoir, and the interface energy includes what that gained; had the two crystals been their only source, with pure elements left over, the same cells would give 2.34 J/m², or less if those elements reacted in turn"]}, "run_times": ["structure search with the learned potential PET-MAD, 4 runs (165 to 181 atoms): 822 to 1,049 s each on 16 vCPUs (AMD EPYC).", "r²SCAN relaxation in our DFT code, 2 runs (170 atoms): 224 to 365 s each on 16 vCPUs (AMD EPYC, Intel Xeon).", "r²SCAN single point in our DFT code (170 atoms): 682 s on 16 vCPUs (AMD EPYC).", "r²SCAN single point in our DFT code (170 atoms): 477 s on 16 vCPUs (Intel Xeon)."]}